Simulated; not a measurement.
{"formula": "CrFeAs", "space_group": "P-62m", "property": "electric field gradients and quadrupole couplings", "method": {"name": "r²SCAN", "program": "dft", "known_error": "In our tests on 74 crystals, none a known magnet or with a U, 83 quadrupole couplings lay typically 10% from the measured ones, but small ones can be far off, and in four salts with nearly degenerate d orbitals Fe's Mössbauer splittings were mostly 1.6 to 3 times too large."}, "notes": ["The gradients are for atoms at rest. Vzz is the tensor's principal value of largest size. A coupling is the size of eQVzz/h, for the isotope's tabulated quadrupole moment Q (Stone, IAEA, INDC(NDS)-0833, 2021). A site's number counts its element's sites in the structure's order.", "The gradients are those of the magnetic state, whose order, uneven filling of the orbitals or slight distortion can give a site a gradient or an asymmetry that the structure's symmetry forbids. Where it makes a site's atoms differ, the largest is given. An NQR line leaves out the hyperfine field of that order, which would split it.", "The remaining notes are on the crystal's structure and ground state.", "r²SCAN puts the magnetic metals Cr, Fe and Co too low in energy beside many of their compounds, so one that has been made can seem unstable, most of all where that element is among its competing phases.", "r²SCAN can give a metal moments that are too large, or that the real one lacks, and can choose the wrong order.", "r²SCAN's large moments on Cr made several metals' volumes over 5% too large in our tests."], "caution": "Some of these results are doubtful; see the notes after them.", "values": {"sites": {"Cr": {"Vzz_1e21_V_per_m2": 0.75, "asymmetry": 0.65, "isotope": "53Cr", "quadrupole_coupling_size_MHz": 2.73, "highest_NQR_line_MHz": 1.46}, "Fe": {"Vzz_1e21_V_per_m2": 0.66, "asymmetry": 0.71}, "As1": {"Vzz_1e21_V_per_m2": -1.41, "asymmetry": 0.0, "Vzz_axis": "along c", "isotope": "75As", "quadrupole_coupling_size_MHz": 10.6, "highest_NQR_line_MHz": 5.29}, "As2": {"Vzz_1e21_V_per_m2": 3.24, "asymmetry": 0.0, "Vzz_axis": "along c", "isotope": "75As", "quadrupole_coupling_size_MHz": 24.3, "highest_NQR_line_MHz": 12.2}}}, "structure": {"cell": {"a": 6.218, "c": 3.903}, "sites": [["Cr", "3f", 0.4155, 0, 0], ["Fe", "3g", 0.7601, 0, 0.5], ["As", "1a", 0, 0, 0], ["As", "2d", "1/3", "2/3", 0.5]], "relaxed_in": "r²SCAN", "starting_structure": "a calculated one from the Materials Project"}, "ground_state": {"method": "r²SCAN", "program": "dft", "energy_above_hull_meV_per_atom": 127, "magnetic_order": "ferrimagnetic"}, "notes_on_the_results": {"notes": ["By Löwdin's projections, As1's p orbital along the axis of Vzz holds 1.37 electrons, and the two across it 1.38 each on average; As2's p orbital along the axis of Vzz holds 1.38 electrons, and the two across it 1.37 each on average. These counts move charge from anions to cations, so they compare only between sites with like neighbours, and to about 0.03 electron. In our tests an imbalance of under 0.2 electron followed the gradient poorly.", "At Cr and Fe, a coarser mesh of k-points may change the gradient by up to a quarter, or by 0.04 × 10²¹ V/m² where it is small.", "The remaining notes are on the crystal's structure and ground state.", "Another structure of this formula, one built by analogy with a form of CrFeP, in space group Pnma, lies 15 meV per atom below the crystal."]}, "run_times": {"this_property": ["r²SCAN single point with electric field gradients, 2 runs (9 atoms, spin-polarised): 88 s (1,600 k-points) and 3.8 min (3,549 k-points) on 16 vCPUs (Intel Xeon).", "r²SCAN single point (9 atoms, 832 k-points, spin-polarised): 4.5 min on 4 vCPUs (Intel Xeon).", "Together these used 1.7 vCPU-hours."]}}